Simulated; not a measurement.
{"formula": "Cs2TmNpSe4", "space_group": "P2/m", "property": "relaxed structure and formation energy", "method": {"name": "r²SCAN+rVV10", "program": "our DFT code", "known_error": "On compounds of Pa to Cm in our tests, with or without rVV10, it missed over 50 measured formation enthalpies by 0.07 to 0.08 eV per atom and 147 volumes by 2.2% on average."}, "notes": ["A learned potential took the relaxation's first steps, and DFT finished it. No distortion of lower symmetry was looked for, except any that an order of spins or orbitals brings, so the crystal may be unstable against one.", "The hull is built from a list of measured and predicted phases of these elements, in the same method. Most of those were relaxed by a learned potential and then loosely by DFT, which in a few left the potential's cell as it was.", "A label such as Cs1 counts that element's sites, in the structure's order.", "Our list of phases has no other structure of this formula, so none was compared.", "Tm is calculated as trivalent, with its 4f electrons held in the core, so their moment and levels are left out. Its PAW file is pslibrary's, regenerated with an added f projector that was set by agreement with VASP.", "Holding 4f in the core leaves false steps in formation energy from one lanthanide to the next. The energy above the hull mostly cancels these steps. A frozen 4f shell overstates the lanthanides' contraction. In our r²SCAN tests against measured cells, insulators' volumes were typically 2% too large with Pr or Nd and 1 to 2% too small with Dy to Tm, against 0.5% too large with Y, La or Lu. Tm's empty 4f level may really lie below the conduction band, and narrow the gap.", "A partly filled 5f shell has several states in r²SCAN, and a calculation can end in one that is up to 0.1 eV per atom above the lowest, with another gap and another ranking of the magnetic orders.", "The moments on neptunium are the spins alone, without the orbital moment, which opposes the spin and is usually as large or larger. The real moments on neptunium, and their order, may be quite different, or they may vanish.", "Neptunium has no stable isotope, so this crystal is radioactive.", "r²SCAN+rVV10 can choose the wrong magnetic order, or give one to a crystal that really has none."], "caution": "Some of these results are doubtful; see the notes after them.", "values": {"formation_energy_eV_per_atom": -1.907, "energy_above_hull_meV_per_atom": 9, "band_gap_eV": 0.58, "gap_is_direct": true, "least_direct_gap_eV": 0.58, "density_g_per_cm3": 6.32, "volume_Å3_per_atom": 32.45, "magnetic_order_without_4f_moments": "ferromagnetic", "kind_of_order_is_decided_in_this_method": false, "net_moment_without_4f_moments_μB_per_formula_unit": 4.0, "dimensions_of_bonding": 3, "is_polar": false, "nearest_neighbours_Å": {"Tm–Se": 2.85, "Np–Se": 2.94, "Cs–Se": 3.54}, "neighbours": {"Cs1": "6 Se at 3.54 Å", "Cs2": "6 Se (4 at 3.61 and 2 at 3.62 Å)", "Tm": "6 Se (2 at 2.85 and 4 at 2.87 Å) [TmSe₆ octahedron, angles 85 to 95°]", "Np": "6 Se (4 at 2.94 and 2 at 2.96 Å) [NpSe₆ octahedron, angles 84 to 96°]", "Se1": "2 Tm at 2.87 Å, 1 Np at 2.96 Å and 3 Cs (1 at 3.54 and 2 at 3.61 Å)", "Se2": "1 Tm at 2.85 Å, 2 Np at 2.94 Å and 3 Cs (2 at 3.54 and 1 at 3.62 Å)"}, "lowest_mixture_of_other_formulas": [{"formula": "CsNpSe2", "space_group": "P6_3/mmc", "share_of_atoms": 0.5, "formation_energy_eV_per_atom": -1.803, "structure_is_from": "Alexandria"}, {"formula": "CsTmSe2", "space_group": "R-3m", "share_of_atoms": 0.5, "formation_energy_eV_per_atom": -2.029, "structure_is_by_analogy": true}], "energy_above_that_mixture_meV_per_atom": 9}, "structure": {"cell": {"a": 7.36, "b": 4.24, "c": 8.673, "beta": 106.42}, "sites": [["Cs", "1a", 0, 0, 0], ["Cs", "1e", 0.5, 0.5, 0], ["Tm", "1f", 0, 0.5, 0.5], ["Np", "1g", 0.5, 0, 0.5], ["Se", "2m", 0.2193, 0, 0.6857], ["Se", "2n", 0.2606, 0.5, 0.3111]], "relaxed_in": "r²SCAN+rVV10", "before_relaxation": {"source": "a calculated one from the Alexandria database", "space_group": "P2/m", "cell": {"a": 7.438, "b": 4.275, "c": 8.714, "beta": 106.45}, "sites": [["Cs", "1a", 0, 0, 0], ["Cs", "1e", 0.5, 0.5, 0], ["Tm", "1f", 0, 0.5, 0.5], ["Np", "1g", 0.5, 0, 0.5], ["Se", "2m", 0.2209, 0, 0.684], ["Se", "2n", 0.2659, 0.5, 0.3155]]}}, "notes_on_the_results": {"notes": ["Through its 6 Se, Tm shares edges with 2 Tm and 4 Np. Through its 6 Se, Np shares edges with 4 Tm and 2 Np. That count leaves out Cs.", "The formation energy is relative to bcc Cs, hcp Tm (taken without spin, though weak 5d moments would lower that metal by about 25 meV per atom in r²SCAN with 4f frozen), α-Np and trigonal Se.", "The magnetic order is undecided, since the lowest states are too close to rank with confidence.", "The gap depends on the order: in r²SCAN+rVV10 and on the same k-points, another state, with opposed spins and no net moment, has a gap that is 0.13 eV wider.", "The band gap is direct, at Γ. Both edges of the gap belong to the majority spin. r²SCAN puts the filled 5f levels of neptunium too high and the empty ones too low, so the real gap may be much wider than r²SCAN's.", "Its bands and formation energy have no values with spin–orbit coupling, since VASP, which has to add it for this crystal, doesn't find our DFT code's gap, or its lack of one."]}, "run_times": {"relaxation_and_ground_state": ["The learned potential PET-OMat, first guess at the structure, which DFT may not use (8 atoms): 9 s on 4 vCPUs (AMD EPYC).", "Our DFT code, r²SCAN+rVV10 single point, 5 runs (8 atoms, spin-polarised): from 20 s (72 k-points, light settings) to 2.0 min (36 k-points) on 4 vCPUs (AMD EPYC), summing to 3.5 min.", "Our DFT code, r²SCAN+rVV10 single point, 12 runs (spin-polarised): from 17 s (8 atoms, 96 k-points, light settings) to 3.6 min (16 atoms, 72 k-points) on 16 vCPUs (Intel Xeon), summing to 14 min.", "Our DFT code, r²SCAN+rVV10 relaxation (8 atoms, 72 k-points, spin-polarised, 5 steps): 2.7 min on 16 vCPUs (Intel Xeon).", "Our DFT code, r²SCAN+rVV10 single point with band energies, 2 runs (8 atoms, 144 k-points, spin-polarised): 76 s (bands at 21 k-points) and 2.1 min (bands at 160 k-points) on 16 vCPUs (Intel Xeon)."]}}